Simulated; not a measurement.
{"formula": "Li2CrV3O8", "space_group": "C2/c", "property": "magnetic ordering temperature, exchange couplings and magnons", "method": {"name": "r²SCAN+U (U = 1 eV on Cr and 1 eV on V) fit to collinear orders' energies, with a classical Monte Carlo", "program": "The DFT code and UppASD 6.0.2", "known_error": "On oxides and fluorides with a U it was mostly too low, and came within a quarter of the measured ordering temperature for 7 of 9 in our first test but only 1 of 11 in a second, where it gave 0.1 to 2 times the measured one, and it was far too high for a ferromagnetic iodide."}, "notes": ["In a ferrimagnet the Curie–Weiss temperature describes only the susceptibility far above the transition, and says little about the transition itself.", "The Curie–Weiss temperature is much rougher than an ordering temperature, and can have the wrong sign where couplings compete.", "A coupling's neighbours are the number of such pairs that an atom of its first site has, on average.", "With a U the couplings and magnons may still be too strong. Classical spins order too low, which can hide that in the temperature.", "An element's sites are numbered as they come in the structure.", "The remaining notes are on the crystal's structure and ground state.", "In our tests on oxides, the gap in r²SCAN with a U missed measured ones by 0.5 eV on average, and was about as often too wide as too narrow.", "r²SCAN+U can choose the wrong magnetic order, or give one to a crystal that really has none."], "caution": "Some of these results are doubtful; see the notes after them.", "values": {"curie_temperature_K": 89, "mean_field_temperature_K": 195, "curie_weiss_temperature_K": -21, "model_keeps_the_order": true, "magnon_bandwidth_meV": 155, "spin_wave_stiffness_meV_Å2": 366, "exchange_stiffness_pJ_per_m": 1.0, "mean_spins_with_what_they_induce_μB": {"Cr": 3.0, "V1": 2.0, "V2": 1.0, "V3": 1.0}, "chief_couplings": [{"pair": "V1–V3", "distance_Å": 2.86, "neighbours": 2, "spins": "parallel", "J_meV": 23.2}, {"pair": "V2–V3", "distance_Å": 2.92, "neighbours": 2, "spins": "parallel", "J_meV": 2.3}, {"pair": "Cr–V1", "distance_Å": 2.92, "neighbours": 2, "spins": "opposed", "J_meV": -10.1}, {"pair": "Cr–V2", "distance_Å": 2.92, "neighbours": 2, "spins": "opposed", "J_meV": -3.7}, {"pair": "V1–V2", "distance_Å": 2.98, "neighbours": 2, "spins": "parallel", "J_meV": 3.8}, {"pair": "V1–V1", "distance_Å": 4.95, "neighbours": 2, "spins": "parallel", "J_meV": -2.4}]}, "structure": {"cell": {"a": 10.05, "b": 5.956, "c": 9.904, "beta": 107.59}, "sites": [["Li", "8f", 0.1857, 0.2499, 0.3109], ["Cr", "4c", 0.25, 0.25, 0], ["V", "4a", 0, 0, 0], ["V", "4b", 0, 0.5, 0], ["V", "4e", 0, 0.7589, 0.25], ["O", "8f", 0.1071, 0.2579, 0.6225], ["O", "8f", 0.1119, 0.2511, 0.1065], ["O", "8f", 0.1174, 0.4767, 0.8841], ["O", "8f", 0.1208, 0.0267, 0.8772]], "relaxed_in": "r²SCAN+U (U = 1 eV on Cr and 1 eV on V)", "starting_structure": "a calculated one from the Materials Project"}, "ground_state": {"method": "r²SCAN+U", "program": "dft", "energy_above_hull_meV_per_atom": 22, "magnetic_order": "ferrimagnetic"}, "notes_on_the_results": {"notes": ["The couplings are from the energies of collinear orders, with the relaxed crystal held. 24 runs were made, in cells of up to 56 atoms, of which 1 is left out, for moments that changed their sizes or directions. The k-meshes have 32 to 64 points.", "They are fitted to E = −Σ J e·e over pairs of unit vectors, so a positive J favours parallel spins. There are 7 couplings, out to 5.0 Å, which take in those of longer bonds. Of the couplings, 1 is too small to tell from none, and taken as none. The fit has no separate term for one bond within that reach, at 4.95 Å, so its coupling is either missing or taken in by others. The fit misses the energies by 0.95 meV per spin, where those energies span 39 meV per spin. So large a misfit could hide weak couplings that matter, so the results are rough.", "All of one atom's couplings add up to: Cr +27.6, V1 +69.5, V2 +19.7, V3 +51.0 meV. In such a sum each counts as positive where it favours this order. In the model, parallel spins lie 14 meV per spin above this order, with the structure held.", "In the model this order is stable against every small turn, so no spiral, canting or other order lies lower.", "The magnons are from linear spin-wave theory without anisotropy. Their stiffness is the geometric mean of three principal values that run from 270 to 560 meV Å².", "With the same couplings, quantum spins that all had one S would have mean-field and Curie–Weiss temperatures (S + 1)/S times as large as these classical ones. But the model's moments differ in size, and if the real spins do too, no such factor holds."]}, "run_times": {"this_property": ["r²SCAN+U single point, 24 runs (spin-polarised): from 9 s (28 atoms, 64 k-points) to 2.5 min (56 atoms, 32 k-points) on 16 vCPUs, summing to 20 min.", "UppASD, classical Heisenberg Monte Carlo temperature scan with the model's ground state and spin waves (8 spins and 22 couplings per cell, supercells of some thousands of spins): 19 s on 16 vCPUs (AMD EPYC).", "Together these used 5.4 vCPU-hours."]}}